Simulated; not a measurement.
{"material": "amorphous Hf₅₄Sc₄₆ oxynitride with 50% N", "nominal_atomic_percent": {"Hf": 22.35, "N": 29.3, "O": 29.3, "Sc": 19.04}, "how_its_cells_were_made": "The learned potential PET-MAD-S 1.6 cooled 6 melts of about 99 atoms (starting temperature 4200 to 4500 K) at 93 to 860 K/ps, with its pressure corrected to DFT's, to 45% of their starting temperature, and then to 300 K in a few ps. VASP, in r²SCAN+rVV10 without spin, then relaxed each glass's atoms and volume at 0 K. Springs kept the hot anions from pairing. So fast a quench leaves more disorder than a real glass has, and the composition may really crystallise or unmix.", "cell": "Number 2 of 6. One cell's values scatter about the glass's.", "atoms_in_the_cell": {"Hf": 22, "N": 29, "O": 29, "Sc": 19}, "structure": {"method": "A learned potential's quench, last relaxed in r²SCAN+rVV10 by our DFT code.", "cubic_cell_side_angstrom": 10.73, "positions_angstrom": {"Hf": [[8.98, 6.05, 2.3], [2.62, 0.16, 6.03], [1.16, 0.58, 3.42], [7.5, 3.71, 10.42], [8.0, 8.9, 7.45], [7.0, 0.64, 5.51], [8.78, 6.42, 9.45], [9.77, 8.75, 4.29], [3.47, 10.0, 0.52], [3.27, 8.07, 8.72], [3.9, 5.48, 5.15], [6.54, 0.48, 1.22], [6.25, 3.17, 3.03], [9.64, 9.15, 1.14], [5.56, 5.63, 8.15], [2.95, 3.17, 3.06], [1.1, 3.61, 0.48], [7.82, 3.51, 6.98], [5.32, 8.53, 5.67], [10.04, 0.78, 6.21], [2.46, 1.1, 8.78], [1.14, 6.24, 3.53]], "N": [[8.68, 9.94, 5.69], [7.65, 9.47, 1.24], [8.93, 4.83, 5.72], [1.09, 2.19, 2.07], [6.01, 3.97, 1.08], [8.19, 7.43, 3.6], [2.82, 1.58, 4.44], [10.02, 7.87, 10.36], [5.9, 3.87, 9.1], [2.66, 6.7, 2.08], [6.92, 7.02, 8.97], [3.39, 4.28, 6.78], [4.99, 9.71, 1.81], [9.8, 2.93, 0.0], [5.62, 1.84, 4.61], [8.44, 2.08, 5.43], [10.6, 7.57, 2.33], [2.08, 4.49, 4.31], [7.35, 9.94, 9.13], [4.66, 4.43, 3.51], [2.27, 9.69, 7.75], [2.1, 8.68, 10.32], [0.12, 7.23, 5.17], [4.01, 0.92, 10.16], [3.64, 9.53, 4.95], [0.79, 10.09, 5.19], [1.86, 2.96, 9.45], [8.76, 4.58, 8.57], [6.11, 4.68, 6.26]], "O": [[5.87, 7.09, 1.26], [9.52, 7.51, 7.79], [4.91, 1.76, 2.02], [10.13, 0.09, 0.12], [1.19, 1.51, 7.11], [1.52, 7.05, 7.82], [3.14, 3.96, 1.1], [10.46, 4.83, 2.85], [0.67, 4.39, 7.25], [4.3, 7.22, 6.9], [0.17, 2.1, 4.76], [2.68, 7.07, 4.69], [3.86, 1.28, 7.4], [7.06, 7.53, 6.22], [9.89, 10.17, 8.03], [6.5, 1.77, 7.24], [9.24, 1.96, 7.89], [6.05, 9.96, 6.89], [7.02, 1.57, 10.28], [3.83, 6.09, 9.27], [4.72, 9.14, 9.61], [10.1, 10.42, 2.81], [5.21, 7.22, 4.05], [0.94, 5.4, 10.26], [6.23, 9.88, 4.2], [8.34, 5.51, 0.49], [7.79, 1.71, 2.24], [2.43, 10.09, 2.36], [7.8, 4.54, 3.32]], "Sc": [[4.92, 2.8, 6.38], [5.7, 0.36, 8.63], [10.4, 3.31, 8.73], [4.53, 0.35, 3.6], [1.68, 3.22, 5.91], [9.42, 3.49, 4.3], [9.79, 1.56, 1.48], [4.57, 2.96, 10.7], [6.55, 8.37, 2.72], [2.25, 4.99, 8.46], [1.73, 8.22, 6.02], [7.32, 5.94, 4.98], [0.34, 8.71, 8.79], [6.41, 8.39, 10.41], [3.47, 8.27, 3.13], [4.61, 5.59, 1.66], [1.2, 7.13, 0.6], [8.84, 0.59, 9.37], [10.27, 5.97, 6.69]]}}, "density": {"method": "The volume that VASP's r²SCAN+rVV10 gave after the learned potential's quench.", "known_error": "It was 4% from the measured density (root mean square) in 45 oxide glasses and dense films.", "g_per_cm3": 7.59}, "thermal_conductivity": {"method": "Calculated by the harmonic theory of Allen and Feldman, in r²SCAN+rVV10 without spin, by our plane-wave PAW DFT code. That relaxed the cell's atoms again at its volume, to 0.003 eV/Å, and found its force constants by perturbation theory, at 500 eV and Γ. They were interpolated to 4×4×4 wavevectors, with the long-ranged forces of the Born charges. A mode's diffusivity sums its couplings to the others by the heat flux, and we gave that sum's delta function a Gaussian's standard deviation of 1.2 meV, which is four spacings of the lower half of the modes. The modes have Bose–Einstein statistics, and the structure is frozen at every temperature. Anharmonicity, the long free paths of sound waves, any electrons' heat and a film's interfaces are left out.", "known_error": "It usually reads low, and it failed its check on films. For about 55 bulk oxide glasses at room temperature, it gave a median 0.8 of the measured value, and 0.65 to 1.1 for eight in ten. About a quarter of those were measured as diffusivities, which we multiplied by our own heat capacities. For 19 oxide and nitride films the median was 0.8 too, but that range was 0.5 to 1.6, and it predicted the changes between one laboratory's films no better than assuming none. In–Zn and In–Ga–Zn oxides read 0.45 to 0.75, and no oxide of Hf or Zr could be checked. Other temperatures are nearly unchecked, and the cold values can be much lower still, as Si₃N₄'s was at 100 K.", "cautions": ["Some of these results are doubtful; see the notes after them."], "at_300_k_w_per_m_k": 0.907, "along_x_y_and_z_at_300_k_w_per_m_k": [0.86, 0.971, 0.89], "by_temperature_w_per_m_k": {"100 K": 0.423, "150 K": 0.603, "200 K": 0.739, "250 K": 0.837, "300 K": 0.907, "400 K": 0.993, "500 K": 1.04, "600 K": 1.07}, "notes_on_the_results": {"cautions": ["In this cell, the Bragg reflections are near or over our limit for a glass, so there may be some crystalline order."]}}, "dielectric_response": {"method": "Perturbation theory in r²SCAN+rVV10 by our DFT code, on a shifted 2×2×2 mesh, with the ions' part from the harmonic modes at Γ. One soft mode can dominate that part in a cell.", "known_error": "These weren't themselves checked against measurements. In 356 oxide cells both constants were a median 2% above those of a method in VASP, whose static constant erred by about 25% against measured oxides. That one was 1.6 to 1.8 times too high for five of nine films with much La or Zr, and only 0.4 to 0.6 of the four highest measured constants, those of Nb₂O₅, SrTa₂O₆, LaLuO₃ and a bismuth borate.", "electronic_dielectric_constant": 6.16, "static_dielectric_constant": 27.6, "mean_born_charges_e": {"Hf": 4.87, "N": -3.41, "O": -2.75, "Sc": 3.76}}, "notes_on_the_results": {"remarks": ["2 of the 6 melts showed Bragg peaks at first, and ended amorphous only when cooled again, faster."]}, "run_times": ["r²SCAN+rVV10 relaxation, perturbation theory with a field and Allen–Feldman sums in our DFT code (99 atoms): 768 s on 16 vCPUs (AMD EPYC)."]}